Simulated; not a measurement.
{"formula": "MgCo5(P2O7)4", "space_group": "P-1", "property": "electric field gradients and quadrupole couplings", "method": {"name": "r²SCAN+U (U = 2.3 eV on Co)", "program": "dft", "known_error": "In our tests on 74 crystals, none a known magnet or with a U, 83 quadrupole couplings lay typically 10% from the measured ones, but small ones can be far off, and in four salts with nearly degenerate d orbitals Fe's Mössbauer splittings were mostly 1.6 to 3 times too large."}, "notes": ["The gradients are for atoms at rest. Vzz is the tensor's principal value of largest size. A coupling is the size of eQVzz/h, for the isotope's tabulated quadrupole moment Q (Stone, IAEA, INDC(NDS)-0833, 2021). A site's number counts its element's sites in the structure's order.", "The gradients are those of the magnetic state, whose order, uneven filling of the orbitals or slight distortion can give a site a gradient or an asymmetry that the structure's symmetry forbids. Where it makes a site's atoms differ, the largest is given. An NQR line leaves out the hyperfine field of that order, which would split it.", "The remaining notes are on the crystal's structure and ground state.", "In our tests on oxides, the gap in r²SCAN with a U missed measured ones by 0.5 eV on average, and was about as often too wide as too narrow.", "r²SCAN+U can choose the wrong magnetic order, or give one to a crystal that really has none."], "caution": "Some of these results are doubtful; see the notes after them.", "structure": {"cell": {"a": 7.196, "b": 7.896, "c": 9.986, "alpha": 71.89, "beta": 89.13, "gamma": 86.81}, "sites": [["Mg", "1a", 0, 0, 0], ["Co", "1b", 0, 0, 0.5], ["Co", "2i", 0.2356, 0.3487, 0.4385], ["Co", "2i", 0.2701, 0.3735, 0.8983], ["P", "2i", 0.007, 0.2702, 0.1912], ["P", "2i", 0.2321, 0.049, 0.7538], ["P", "2i", 0.3087, 0.6876, 0.1966], ["P", "2i", 0.3378, 0.7046, 0.4839], ["O", "2i", 0.0652, 0.9113, 0.8251], ["O", "2i", 0.0936, 0.2072, 0.3409], ["O", "2i", 0.1595, 0.6044, 0.8159], ["O", "2i", 0.1479, 0.1473, 0.6039], ["O", "2i", 0.1491, 0.3234, 0.077], ["O", "2i", 0.198, 0.1658, 0.8512], ["O", "2i", 0.2136, 0.8638, 0.4874], ["O", "2i", 0.1796, 0.5374, 0.2676], ["O", "2i", 0.2049, 0.85, 0.107], ["O", "2i", 0.2429, 0.528, 0.5382], ["O", "2i", 0.4043, 0.7312, 0.3276], ["O", "2i", 0.411, 0.9521, 0.7565], ["O", "2i", 0.4838, 0.2939, 0.4345], ["O", "2i", 0.471, 0.6227, 0.1238]], "relaxed_in": "r²SCAN+U (U = 2.3 eV on Co)", "starting_structure": "a calculated one from the Materials Project"}, "values": {"sites": {"Mg": {"Vzz_1e21_V_per_m2": -3.23, "asymmetry": 0.68, "isotope": "25Mg", "quadrupole_coupling_size_MHz": 15.5, "highest_NQR_line_MHz": 4.34}, "Co1": {"Vzz_1e21_V_per_m2": 11.4, "asymmetry": 0.32, "Vzz_axis": "towards a neighbouring O", "isotope": "59Co", "quadrupole_coupling_size_MHz": 115, "highest_NQR_line_MHz": 24.5}, "Co2": {"Vzz_1e21_V_per_m2": 20.6, "asymmetry": 0.12, "Vzz_axis": "at 19° to its shortest bond (to O)", "isotope": "59Co", "quadrupole_coupling_size_MHz": 209, "highest_NQR_line_MHz": 44.7}, "Co3": {"Vzz_1e21_V_per_m2": -3.78, "asymmetry": 0.87, "Vzz_axis": "at 66° to its shortest bond (to O)", "isotope": "59Co", "quadrupole_coupling_size_MHz": 38.4, "highest_NQR_line_MHz": 7.57}, "P1": {"Vzz_1e21_V_per_m2": 5.51, "asymmetry": 0.4}, "P2": {"Vzz_1e21_V_per_m2": -7.76, "asymmetry": 0.95}, "P3": {"Vzz_1e21_V_per_m2": 6.64, "asymmetry": 0.35}, "P4": {"Vzz_1e21_V_per_m2": 3.79, "asymmetry": 0.45}, "O1": {"Vzz_1e21_V_per_m2": 12.6, "asymmetry": 0.64, "isotope": "17O", "quadrupole_coupling_size_MHz": 7.81, "highest_NQR_line_MHz": 2.19}, "O2": {"Vzz_1e21_V_per_m2": 8.8, "asymmetry": 0.77, "isotope": "17O", "quadrupole_coupling_size_MHz": 5.45, "highest_NQR_line_MHz": 1.5}, "O3": {"Vzz_1e21_V_per_m2": 9.88, "asymmetry": 0.3, "isotope": "17O", "quadrupole_coupling_size_MHz": 6.11, "highest_NQR_line_MHz": 1.8}, "O4": {"Vzz_1e21_V_per_m2": 8.86, "asymmetry": 0.97, "isotope": "17O", "quadrupole_coupling_size_MHz": 5.48, "highest_NQR_line_MHz": 1.46}, "O5": {"Vzz_1e21_V_per_m2": 10.4, "asymmetry": 0.12, "isotope": "17O", "quadrupole_coupling_size_MHz": 6.41, "highest_NQR_line_MHz": 1.92}, "O6": {"Vzz_1e21_V_per_m2": 10.2, "asymmetry": 0.52, "isotope": "17O", "quadrupole_coupling_size_MHz": 6.29, "highest_NQR_line_MHz": 1.8}, "O7": {"Vzz_1e21_V_per_m2": 10.3, "asymmetry": 0.09, "isotope": "17O", "quadrupole_coupling_size_MHz": 6.4, "highest_NQR_line_MHz": 1.92}, "O8": {"Vzz_1e21_V_per_m2": 9.37, "asymmetry": 0.55, "isotope": "17O", "quadrupole_coupling_size_MHz": 5.8, "highest_NQR_line_MHz": 1.65}, "O9": {"Vzz_1e21_V_per_m2": 8.99, "asymmetry": 0.23, "isotope": "17O", "quadrupole_coupling_size_MHz": 5.57, "highest_NQR_line_MHz": 1.65}, "O10": {"Vzz_1e21_V_per_m2": 9.0, "asymmetry": 0.18, "isotope": "17O", "quadrupole_coupling_size_MHz": 5.57, "highest_NQR_line_MHz": 1.66}, "O11": {"Vzz_1e21_V_per_m2": 13.4, "asymmetry": 0.41, "isotope": "17O", "quadrupole_coupling_size_MHz": 8.28, "highest_NQR_line_MHz": 2.41}, "O12": {"Vzz_1e21_V_per_m2": 6.8, "asymmetry": 0.15, "isotope": "17O", "quadrupole_coupling_size_MHz": 4.21, "highest_NQR_line_MHz": 1.26}, "O13": {"Vzz_1e21_V_per_m2": 9.84, "asymmetry": 0.18, "isotope": "17O", "quadrupole_coupling_size_MHz": 6.09, "highest_NQR_line_MHz": 1.82}, "O14": {"Vzz_1e21_V_per_m2": 10.1, "asymmetry": 0.4, "isotope": "17O", "quadrupole_coupling_size_MHz": 6.23, "highest_NQR_line_MHz": 1.81}}}, "ground_state": {"method": "r²SCAN+U", "program": "dft", "energy_above_hull_meV_per_atom": 100, "magnetic_order": "antiferromagnetic", "kind_of_order_is_decided_in_this_method": false}, "notes_on_the_results": {"notes": ["By Löwdin's projections, Co1's d orbitals hold 6.83 electrons, and dxy + dx²−y² − (dxz + dyz)/2 − dz² is +0.68, with z along the axis of Vzz; Co2's d orbitals hold 6.85 electrons, and dxy + dx²−y² − (dxz + dyz)/2 − dz² is +0.68, with z along the axis of Vzz; Co3's d orbitals hold 7.00 electrons, and dxy + dx²−y² − (dxz + dyz)/2 − dz² is −0.11, with z along the axis of Vzz. These counts move charge from anions to cations, so they compare only between sites with like neighbours, and to about 0.03 electron. A positive imbalance makes Vzz more positive, but uneven p orbitals, which aren't counted, often outweigh it.", "Where the asymmetry is near 1, Vzz's sign and axis say little.", "The remaining notes are on the crystal's structure and ground state.", "The electrons with a U may settle in several states, and this is the lowest that a search found in this cell."]}, "run_times": {"this_property": ["r²SCAN+U single point with electric field gradients (84 atoms, 48 k-points, spin-polarised): 8.8 min on 16 vCPUs (Intel Xeon).", "r²SCAN+U single point (84 atoms, 48 k-points, spin-polarised): 4.8 min on 32 vCPUs (Intel Xeon).", "Together these used 4.9 vCPU-hours."]}}